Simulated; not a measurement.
{"formula": "Sc4Pd3Al", "space_group": "P4/mmm", "property": "electric field gradients and quadrupole couplings", "method": {"name": "r²SCAN", "program": "our DFT code", "known_error": "In our tests on 74 crystals, 83 quadrupole couplings of various elements lay typically 10% from the measured ones, and within 25% four times in five, though small ones can be far off."}, "notes": ["The gradients are for atoms at rest. Vzz is the tensor's principal value of largest size. A coupling is the size of eQVzz/h, for the isotope's tabulated quadrupole moment Q (Stone, IAEA, INDC(NDS)-0833, 2021). A site's number counts its element's sites in the structure's order."], "caution": "Some of these results are doubtful; see the notes after them.", "structure": {"cell": {"a": 3.316, "c": 13.31}, "sites": [["Sc", "2g", 0, 0, 0.1226], ["Sc", "2g", 0, 0, 0.3664], ["Pd", "1c", 0.5, 0.5, 0], ["Pd", "2h", 0.5, 0.5, 0.2496], ["Al", "1d", 0.5, 0.5, 0.5]], "relaxed_in": "r²SCAN", "starting_structure": "a calculated one from the Alexandria database"}, "values": {"sites": {"Sc1": {"Vzz_1e21_V_per_m2": null}, "Sc2": {"Vzz_1e21_V_per_m2": 0.56, "asymmetry": 0.0, "isotope": "45Sc", "quadrupole_coupling_size_MHz": 2.99, "highest_NQR_line_MHz": 0.641}, "Pd1": {"Vzz_1e21_V_per_m2": 0.88, "asymmetry": 0.0, "isotope": "105Pd", "quadrupole_coupling_size_MHz": 14.1, "highest_NQR_line_MHz": 4.22}, "Pd2": {"Vzz_1e21_V_per_m2": -1.58, "asymmetry": 0.0, "isotope": "105Pd", "quadrupole_coupling_size_MHz": 25.2, "highest_NQR_line_MHz": 7.57}, "Al": {"Vzz_1e21_V_per_m2": -0.9, "asymmetry": 0.0, "Vzz_axis": "along c", "isotope": "27Al", "quadrupole_coupling_size_MHz": 3.21, "highest_NQR_line_MHz": 0.962}}}, "ground_state": {"method": "r²SCAN", "program": "our DFT code", "energy_above_hull_meV_per_atom": 15, "magnetic_order": "none"}, "notes_on_the_results": {"notes": ["In 10²¹ V/m², Vzz comes out as −0.25 (asymmetry 0.00) at Sc1. That isn't given as a value, since it changes much with the k-points.", "By Löwdin's projections, Al's p orbital along the axis of Vzz holds 1.00 electrons, and the two across it 0.84 each on average. These counts move charge from anions to cations, so they compare only between sites with like neighbours, and to about 0.03 electron. In our tests an imbalance of under 0.2 electron followed the gradient poorly.", "The gradient at Pd1 and Pd2 is what is left of large parts that cancel. In our repeats of gradients over 0.3 × 10²¹ V/m² that passed our other checks, our DFT code's and VASP's sizes differed by over a quarter at 3 of 36 sites of Pd and 12 of 55 of Pt.", "At Sc2, Pd1 and Pd2, a coarser mesh of k-points may change the gradient by up to a quarter, or by 0.04 × 10²¹ V/m² where it is small."]}, "run_times": {"this_property": ["Our DFT code, r²SCAN single point with electric field gradients (8 atoms, 2,704 k-points): 15 s on 16 vCPUs (AMD EPYC).", "Our DFT code, r²SCAN single point with electric field gradients (8 atoms, 1,350 k-points): 32 s on 4 vCPUs (AMD EPYC).", "Our DFT code, r²SCAN single point (8 atoms, 676 k-points): 18 s on 4 vCPUs (AMD EPYC).", "Together these used 7.3 vCPU-minutes."]}}